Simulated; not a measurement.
{"formula": "GdAuS2", "space_group": "R-3m", "property": "band gap", "method": {"name": "HSE06, without phonons or spin–orbit coupling, but for the values that name the coupling", "program": "dft", "known_error": "In our tests on 150 semiconductors to which it gave 1 to 4 eV, HSE06 missed the measured gap by 0.3 eV on average, and was up to about 1 eV too narrow in ionic ones."}, "notes": ["Whether the gap is direct is judged in the zone of the magnetic cell, which is twice as large as the crystal's primitive cell and folds its bands.", "That is with the moments along c, and is only an estimate, since a magnet's band edges may be other states in the two methods.", "The remaining notes are on the crystal's structure and ground state.", "r²SCAN+rVV10 can choose the wrong magnetic order, or give one to a crystal that really has none."], "caution": "The crystal's structure or ground state is in some doubt; see the notes after the results.", "values": {"band_gap_eV": 2.75, "gap_type": "indirect", "least_direct_gap_eV": 2.91, "band_gap_with_spin_orbit_eV": 2.58}, "structure": {"cell": {"a": 4.122, "c": 22.058}, "sites": [["Gd", "3a", 0, 0, 0], ["Au", "3b", 0, 0, 0.5], ["S", "6c", 0, 0, 0.3968]], "relaxed_in": "r²SCAN+rVV10", "starting_structure": "a calculated one from the Alexandria database"}, "ground_state": {"method": "r²SCAN+rVV10", "program": "dft", "energy_above_hull_meV_per_atom": 112, "band_gap_eV": 2.04, "band_gap_with_spin_orbit_eV": 1.87, "magnetic_order": "antiferromagnetic"}, "notes_on_the_results": {"notes": ["The gap with spin–orbit coupling is HSE06's, less the 0.17 eV that the coupling takes from the gap in r²SCAN+rVV10 on this structure.", "The remaining notes are on the crystal's structure and ground state.", "Another structure of this formula, one built by analogy with a form of GdCuS₂, in space group Pbcm, lies 19 meV per atom below the crystal."]}, "run_times": {"this_property": ["HSE06 single point with band energies (8 atoms, 45 k-points, bands at 9 k-points, spin-polarised): 67 s on 16 vCPUs (Intel Xeon)."]}}